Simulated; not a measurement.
{"formula": "GeRuTe", "space_group": "P2_1/c", "property": "spin–orbit splittings at the band edges", "method": {"name": "r²SCAN with spin–orbit coupling", "program": "dft", "known_error": "In our tests on 11 semiconductors with no atom heavier than tellurium, r²SCAN's split-off energies were typically 5% under the measured ones (in Carrier and Wei, arXiv:cond-mat/0403409), while its gaps are usually too narrow, and its spin splittings have had only one test against measurement (Sakano et al., arXiv:1205.3005)."}, "notes": ["The bands, and so the gap, were made self-consistent with spin–orbit coupling, with no atom moved.", "The crystal has an inversion, which with time reversal keeps every level twofold, so no band's spins are split.", "Coordinates of k are in the reciprocal axes of the conventional cell."], "caution": "The crystal's structure or ground state is in some doubt; see the notes after the results.", "values": {"r²SCAN_gap_without_the_coupling_eV": 0.39, "r²SCAN_gap_with_the_coupling_eV": 0.4, "valence_top_at": "near k = (0.33, 0.5, 0.33)", "conduction_bottom_at": "near k = (0.53, 0, −0.26)", "valence_spin_splitting_meV": 0, "valence_spin_splitting_coefficient_α_eV_Å": 0, "conduction_spin_splitting_meV": 0, "conduction_spin_splitting_coefficient_α_eV_Å": 0}, "structure": {"cell": {"a": 6.218, "b": 6.501, "c": 6.538, "beta": 118.25}, "sites": [["Ge", "4e", 0.148, 0.1611, 0.2948], ["Ru", "4e", 0.2465, 0.0013, 0.9922], ["Te", "4e", 0.3361, 0.6213, 0.1601]], "relaxed_in": "r²SCAN", "starting_structure": "a calculated one from the Alexandria database"}, "ground_state": {"method": "r²SCAN", "program": "dft", "energy_above_hull_meV_per_atom": 71, "magnetic_order": "none"}, "notes_on_the_results": {"notes": ["Without the coupling, neither edge is a threefold level that lies clear of the other bands, so no split-off energy is given.", "The remaining notes are on the crystal's structure and ground state.", "In r²SCAN, a gap as narrow as this crystal's is often half the real one, or less."]}, "run_times": {"this_property": ["r²SCAN+SOC single point with band energies (12 atoms, 60 k-points, with a search for the band edges over many further k-points): 31 s on 16 vCPUs (AMD EPYC)."]}}